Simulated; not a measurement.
{"formula": "Gd4O4Se3", "space_group": "Amm2", "property": "magnetic ordering temperature, exchange couplings and magnons", "method": {"name": "r²SCAN fit to collinear orders' energies, with a classical Monte Carlo", "program": "The DFT code and UppASD 6.0.2", "known_error": "Our tests had too few crystals with such spins to give its error."}, "notes": ["The couplings are from the energies of collinear orders, with the relaxed crystal held. 24 runs were made, in cells of up to 22 atoms. The k-meshes have 24 to 48 points.", "The Curie–Weiss temperature is much rougher than an ordering temperature, and can have the wrong sign where couplings compete.", "A coupling's neighbours are the number of such pairs that an atom of its first site has, on average.", "With the same couplings, quantum spins S would have mean-field and Curie–Weiss temperatures (S + 1)/S times as large as these classical ones.", "The model leaves out the spins' dipolar energy, which matters where they order at a few kelvin.", "An element's sites are numbered as they come in the structure.", "The remaining notes are on the crystal's structure and ground state.", "The gap in r²SCAN is typically 20 to 30% too narrow, by our tests.", "r²SCAN can choose the wrong magnetic order, or give one to a crystal that really has none."], "caution": "Some of these results are doubtful; see the notes after them.", "structure": {"cell": {"a": 8.355, "b": 3.899, "c": 12.6}, "sites": [["Gd", "2a", 0, 0, 0], ["Gd", "2b", 0.5, 0, 0.0169], ["Gd", "4c", 0.2371, 0, 0.6801], ["O", "2a", 0, 0, 0.5869], ["O", "2b", 0.5, 0, 0.6146], ["O", "4c", 0.2444, 0, 0.0848], ["Se", "2a", 0, 0, 0.3108], ["Se", "4c", 0.3525, 0, 0.3535]], "relaxed_in": "r²SCAN", "starting_structure": "a calculated one, made by putting other elements into a structure from the Materials Project or the Crystallography Open Database and relaxing it with the learned potential PET-OMat"}, "values": {"curie_temperature_K": 9.0, "mean_field_temperature_K": 15, "curie_weiss_temperature_K": -29, "model_keeps_the_order": true, "magnon_bandwidth_meV": 1.4, "mean_spins_with_what_they_induce_μB": {"Gd1": 7.0, "Gd2": 7.0, "Gd3": 7.0}, "chief_couplings": [{"pair": "Gd2–Gd3", "distance_Å": 3.58, "neighbours": 4, "spins": "opposed", "J_meV": -1.23}, {"pair": "Gd2–Gd3", "distance_Å": 4.78, "neighbours": 2, "spins": "opposed", "J_meV": -0.08}, {"pair": "Gd2–Gd3", "distance_Å": 6.17, "neighbours": 4, "spins": "opposed", "J_meV": -0.14}, {"pair": "Gd1–Gd3", "distance_Å": 3.59, "neighbours": 4, "spins": "opposed", "J_meV": -1.26}, {"pair": "Gd1–Gd3", "distance_Å": 4.49, "neighbours": 2, "spins": "opposed", "J_meV": -0.17}, {"pair": "Gd1–Gd3", "distance_Å": 5.95, "neighbours": 4, "spins": "opposed", "J_meV": -0.13}, {"pair": "Gd1–Gd1", "distance_Å": 3.9, "neighbours": 2, "spins": "parallel", "J_meV": -0.71}, {"pair": "Gd1–Gd1", "distance_Å": 6.59, "neighbours": 4, "spins": "parallel", "J_meV": 0.08}, {"pair": "Gd2–Gd2", "distance_Å": 3.9, "neighbours": 2, "spins": "parallel", "J_meV": -0.56}, {"pair": "Gd3–Gd3", "distance_Å": 3.9, "neighbours": 2, "spins": "parallel", "J_meV": -0.59}, {"pair": "Gd3–Gd3", "distance_Å": 3.96, "neighbours": 1, "spins": "parallel", "J_meV": -0.44}, {"pair": "Gd3–Gd3", "distance_Å": 4.39, "neighbours": 1, "spins": "parallel", "J_meV": -0.19}, {"pair": "Gd1–Gd2", "distance_Å": 4.18, "neighbours": 2, "spins": "parallel", "J_meV": -0.34}]}, "ground_state": {"method": "r²SCAN", "program": "dft", "energy_above_hull_meV_per_atom": 0, "magnetic_order": "ferrimagnetic"}, "notes_on_the_results": {"notes": ["They are fitted to E = −Σ J e·e over pairs of unit vectors, so a positive J favours parallel spins. There are 16 couplings, out to 6.6 Å, which take in those of longer bonds. Of the couplings, 3 are too small to tell from none, and taken as none. The fit has no separate term for 4 bonds within that reach, the shortest at 6.58 Å, so their couplings are either missing or taken in by others. The fit misses the energies by 0.00 meV per spin, where those energies span 5.8 meV per spin.", "All of one atom's couplings add up to: Gd1 +4.09, Gd2 +3.85, Gd3 +3.97 meV. In such a sum each counts as positive where it favours this order. In the model, parallel spins lie 5.8 meV per spin above this order, with the structure held.", "In the model this order is stable against every small turn, so no spiral, canting or other order lies lower.", "Couplings that oppose this order cancel 32% of those that favour it. The Monte Carlo's figure is sensitive to errors in that share.", "The magnons are from linear spin-wave theory without anisotropy, and long waves travel at 0.57 km/s in the fastest direction and 0.31 in the slowest.", "The remaining notes are on the crystal's structure and ground state.", "Its opposed Gd moments are equal, as in an antiferromagnet, and it counts as ferrimagnetic only because no symmetry relates their sites."]}, "run_times": {"this_property": ["r²SCAN single point, 21 runs (spin-polarised): from 42 s (11 atoms, 48 k-points) to 1.9 min (22 atoms, 24 k-points) on 4 vCPUs (Intel Xeon), summing to 29 min.", "r²SCAN single point, 3 runs (22 atoms, 24 k-points, spin-polarised): 22 to 30 s each on 16 vCPUs, summing to 80 s.", "UppASD, classical Heisenberg Monte Carlo temperature scan with the model's ground state and spin waves (4 spins and 30 couplings per cell, supercells of some thousands of spins): 17 s on 16 vCPUs (Intel Xeon).", "Together these used 2.4 vCPU-hours."]}}